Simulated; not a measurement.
{"formula": "LaY2In", "space_group": "P4/mmm", "property": "Bader charges", "method": {"name": "r²SCAN, with Bader's analysis of the density", "program": "our DFT code", "known_error": "In our tests on over 100 crystals, our DFT code's and VASP's mean charges of an element differed by 0.01 e in the median, and by about 0.3 e at most, in perchlorates, where our DFT code's match a calculation with all the electrons."}, "notes": ["A Bader charge is not an oxidation state: in a salt it's usually smaller, and in an alloy it also counts how the atoms share the space.", "Our own script averages the atoms' charges, and gives any maximum of the density on a bond between two like atoms of a non-metal or metalloid to those atoms."], "caution": "Some of these results are doubtful; see the notes after them.", "values": {"mean_charges_e": null}, "structure": {"cell": {"a": 3.744, "c": 8.914}, "sites": [["La", "1a", 0, 0, 0], ["Y", "2h", 0.5, 0.5, 0.2857], ["In", "1b", 0, 0, 0.5]], "relaxed_in": "r²SCAN", "starting_structure": "a calculated one from the Alexandria database"}, "ground_state": {"method": "r²SCAN", "program": "our DFT code", "energy_above_hull_meV_per_atom": 47, "magnetic_order": "antiferromagnetic"}, "notes_on_the_results": {"notes": ["A run for this analysis departs from the ground state's: the energy differs by over 25 meV per atom and a moment differs by 0.33 μB. So one of the two isn't converged, or they are in different states. For that reason its figures, which follow, don't count as the crystal's values.", "Bader charges, in e, as each element's mean: La −0.07, Y +0.94 and In −1.66.", "The density has maxima away from the nuclei, whose 0.15 electrons per formula unit belong to no atom.", "The atoms' regions have mean volumes, in Å³, of: La 37.4, Y 24.1 and In 37.8.", "The remaining notes are on the crystal's structure and ground state.", "DFT often gives a metal weak moments that the real one lacks, so this one's may not be real."]}, "run_times": {"this_property": ["Our DFT code, r²SCAN single point with Bader charges, 2 runs (4 atoms, 1,620 k-points, spin-polarised): 2.3 min each on 4 vCPUs (AMD EPYC)."]}}